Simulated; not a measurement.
{"formula": "YRh2", "space_group": "Fd-3m", "property": "relaxed structure and ground state", "method": {"name": "r²SCAN", "program": "dft", "in_general": "The crystal is relaxed with density functional theory in a plane-wave PAW code, using r²SCAN, a meta-GGA functional, with spin. DFT starts from a learned potential's guess (PET-MAD or PET-OMat) where that lies near the starting structure, and from the starting structure too where the guess goes far. A few collinear magnetic orders are tried wherever a moment survives, and the relaxation keeps the starting symmetry unless such an order lowers it. All this is at 0 K, for perfectly ordered crystals, without zero-point energy, spin–orbit coupling, a Hubbard U or long-range dispersion forces."}, "structure": {"origin_choice": 2, "cell": {"a": 7.499}, "sites": [["Y", "8a", 0.125, 0.125, 0.125], ["Rh", "16d", 0.5, 0.5, 0.5]], "relaxed_in": "r²SCAN", "starting_structure": "a measured one from the Crystallography Open Database", "before_relaxation": {"space_group": "Fd-3m", "origin_choice": 2, "cell": {"a": 7.488}, "sites": [["Y", "8a", 0.125, 0.125, 0.125], ["Rh", "16d", 0.5, 0.5, 0.5]]}}, "values": {"volume_Å3_per_atom": 17.57, "density_g_per_cm3": 9.29, "formation_energy_eV_per_atom": -0.774, "cohesive_energy_eV_per_atom": 5.77, "band_gap_eV": 0.0, "magnetic_order": "none"}, "measured": ["Measured at an unlisted temperature: a = 7.488 Å (Transactions of the American Society for Metals 53, 479, 1961; COD 1537870). The relaxed volume is 0.4% larger."], "notes_on_the_results": {"notes": ["Relaxed YRh₂: space group Fd-3m, 6 atoms in the primitive cell, 17.57 Å³ per atom, 9.29 g/cm³", "Neighbours: Y has 12 Rh at 3.11 Å and 4 Y at 3.25 Å. Rh has 6 Rh at 2.65 Å and 6 Y at 3.11 Å [icosahedron].", "Formation energy: −0.774 eV per atom, from hcp Y (space group P6_3/mmc, ferromagnetic in r²SCAN, unlike the real metal; the moments lower it by about 40 meV per atom) and fcc Rh (space group Fm-3m).", "Cohesive energy: 5.77 eV per atom, from free atoms. The elements' own are Y 4.12, Rh 5.44. The calculated values leave out spin–orbit coupling.", "Magnetism: no moments. No lower state came from starting with parallel spins.", "Band gap (r²SCAN): none, so it is a metal. The density of states at the Fermi level, averaged over about 0.1 eV, is 0.48 per eV per atom."]}, "run_times": {"this_calculation": ["r²SCAN single point, 5 runs (6 atoms): from 14 s (1,024 k-points) to 19 s (5×5×5 k-mesh, spin-polarised) on 4 vCPUs (Intel Xeon), summing to 80 s.", "r²SCAN relaxation (6 atoms, 7×7×7 k-mesh, 5 steps): 23 s on 4 vCPUs (Intel Xeon).", "r²SCAN single point with band energies (6 atoms, 432 k-points, bands at 83 k-points): 23 s on 4 vCPUs (Intel Xeon).", "Together these used 8.4 vCPU-minutes."]}}